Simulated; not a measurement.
{"formula": "MgNi2O4", "space_group": "P-1", "property": "magnetic ordering temperature, exchange couplings and magnons", "method": {"name": "r²SCAN+U (U = 2.4 eV on Ni) fit to collinear orders' energies, with a classical Monte Carlo", "program": "The DFT code and UppASD 6.0.2", "known_error": "On oxides and fluorides with a U it was mostly too low, and came within a quarter of the measured ordering temperature for 7 of 9 in our first test but only 1 of 11 in a second, where it gave 0.1 to 2 times the measured one, and it was far too high for a ferromagnetic iodide."}, "notes": ["The couplings are from the energies of collinear orders, with the relaxed crystal held. 27 runs were made, in cells of up to 28 atoms. The k-meshes have 72 to 144 points.", "The magnons are from linear spin-wave theory without anisotropy.", "The Curie–Weiss temperature is much rougher than an ordering temperature, and can have the wrong sign where couplings compete.", "A coupling's neighbours are the number of such pairs that an atom of its first site has, on average.", "With a U the couplings and magnons may still be too strong. Classical spins order too low, which can hide that in the temperature.", "An element's sites are numbered as they come in the structure.", "The remaining notes are on the crystal's structure and ground state.", "In our tests on oxides of divalent Mn or Ni, the gap in r²SCAN with a U was mostly too narrow, by up to 1.8 eV.", "r²SCAN+U can choose the wrong magnetic order, or give one to a crystal that really has none."], "caution": "Some of these results are doubtful; see the notes after them.", "structure": {"cell": {"a": 2.941, "b": 6.785, "c": 7.42, "alpha": 71.87, "beta": 88.53, "gamma": 78.7}, "sites": [["Mg", "2i", 0.1931, 0.0945, 0.1402], ["Ni", "2i", 0.0814, 0.3646, 0.7718], ["Ni", "2i", 0.3632, 0.8069, 0.5485], ["O", "2i", 0.0473, 0.3227, 0.2795], ["O", "2i", 0.2623, 0.0378, 0.6449], ["O", "2i", 0.343, 0.8026, 0.0597], ["O", "2i", 0.4414, 0.5995, 0.4271]], "relaxed_in": "r²SCAN+U (U = 2.4 eV on Ni)", "starting_structure": "a calculated one from the Alexandria database"}, "values": {"neel_temperature_K": 27, "mean_field_temperature_K": 55, "curie_weiss_temperature_K": 16, "model_keeps_the_order": true, "magnon_bandwidth_meV": 33, "fastest_magnon_speed_km_per_s": 2.7, "slowest_magnon_speed_km_per_s": 0.65, "mean_spins_with_what_they_induce_μB": {"Ni1": 2.0, "Ni2": 1.0}, "chief_couplings": [{"pair": "Ni2–Ni2", "distance_Å": 2.77, "neighbours": 1, "spins": "parallel", "J_meV": 1.22}, {"pair": "Ni2–Ni2", "distance_Å": 2.94, "neighbours": 1, "spins": "opposed", "J_meV": -1.2}, {"pair": "Ni2–Ni2", "distance_Å": 2.94, "neighbours": 2, "spins": "opposed", "J_meV": -0.91}, {"pair": "Ni2–Ni2", "distance_Å": 4.36, "neighbours": 1, "spins": "parallel", "J_meV": 2.58}, {"pair": "Ni1–Ni1", "distance_Å": 2.94, "neighbours": 2, "spins": "opposed", "J_meV": -2.24}, {"pair": "Ni1–Ni1", "distance_Å": 3.88, "neighbours": 1, "spins": "opposed", "J_meV": -2.0}, {"pair": "Ni1–Ni1", "distance_Å": 4.73, "neighbours": 1, "spins": "parallel", "J_meV": 1.56}, {"pair": "Ni1–Ni1", "distance_Å": 5.16, "neighbours": 1, "spins": "opposed", "J_meV": -1.39}, {"pair": "Ni1–Ni2", "distance_Å": 3.2, "neighbours": 1, "spins": "parallel", "J_meV": 3.12}, {"pair": "Ni1–Ni2", "distance_Å": 3.23, "neighbours": 1, "spins": "parallel", "J_meV": 5.07}, {"pair": "Ni1–Ni2", "distance_Å": 3.29, "neighbours": 1, "spins": "opposed", "J_meV": -0.39}, {"pair": "Ni1–Ni2", "distance_Å": 3.35, "neighbours": 1, "spins": "opposed", "J_meV": 3.04}, {"pair": "Ni1–Ni2", "distance_Å": 4.51, "neighbours": 1, "spins": "parallel", "J_meV": 0.36}]}, "ground_state": {"method": "r²SCAN+U", "program": "dft", "energy_above_hull_meV_per_atom": 125, "magnetic_order": "antiferromagnetic"}, "notes_on_the_results": {"notes": ["They are fitted to E = −Σ J e·e over pairs of unit vectors, so a positive J favours parallel spins. There are 16 couplings, out to 5.2 Å, which take in those of longer bonds. Of the couplings, 3 are too small to tell from none, and taken as none. The fit has no separate term for 2 bonds within that reach, the shortest at 4.89 Å, so their couplings are either missing or taken in by others. The model lacks a coupling between spins two steps apart along a row of neighbours, at 5.9 Å, which no order in a merely doubled cell can show. The fit misses the energies by 0.13 meV per spin, where those energies span 14 meV per spin.", "All of one atom's couplings add up to: Ni1 +15.3, Ni2 +12.7 meV. In such a sum each counts as positive where it favours this order. In the model, parallel spins lie 2.8 meV per spin above this order, with the structure held.", "In the model this order is stable against every small turn, so no spiral, canting or other order lies lower. But the coupling that the model lacks, two steps along a row, can turn such an order into a spiral, and usually lowers the ordering temperature. So a spiral isn't ruled out for the crystal.", "With the same couplings, quantum spins that all had one S would have mean-field and Curie–Weiss temperatures (S + 1)/S times as large as these classical ones. But the model's moments differ in size, and if the real spins do too, no such factor holds.", "The remaining notes are on the crystal's structure and ground state.", "Another structure of this formula, one from our own calculations in space group Imma, lies 121 meV per atom below the crystal."]}, "run_times": {"this_property": ["r²SCAN+U single point, 27 runs (spin-polarised): from 10 s (14 atoms, 144 k-points) to 29 s (28 atoms, 72 k-points) on 16 vCPUs (AMD EPYC), summing to 8.5 min.", "UppASD, classical Heisenberg Monte Carlo temperature scan with the model's ground state and spin waves (8 spins and 40 couplings per cell, supercells of some thousands of spins): 28 s on 16 vCPUs (AMD EPYC).", "Together these used 2.4 vCPU-hours."]}}